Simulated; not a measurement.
{"material": "amorphous SiO₂/largely crystalline HfO₂ with an oxide layer of 50% B and 50% Sr", "family": "dipole layers between amorphous silica and largely crystalline hafnia", "design": {"dopant": "B", "codopant": "Sr", "share": 50}, "added_cations_1e14_per_cm2": {"B": 3.63, "Sr": 3.63}, "method": "Learned potentials made this structure. NEP89 quenched the two films, and PET-MAD relaxed them, and then, with every mass set to 25 u, melted the middle of the stack at 5000 K, held it at 3200 K for 4.5 ps, cooled it to 1400 K in 9 ps and then to 100 K, and relaxed it. r²SCAN at 500 eV (PAW, Γ point, dipole correction) then relaxed it for up to 12 steps, towards 0.12 eV/Å. Atoms tagged 0 stayed where the potentials put them, and those tagged 2 moved as one body. The undoped stacks' and crystalline oxides' values were calculated beforehand in the DFT code, with the same PAW files. A threshold shift is the vacuum step of a blank, which is the same stack with a layer of HfO₂, less this stack's.", "check_against_measurements": "This method missed its check: for six elements, differences between mean shifts were 0.32 V off, where 0.25 was allowed and predicting no change gives 0.44. That supports a large change's direction, and not its size. The other quantities are unchecked. No measured shift was compared for B. Measured with Sr alone, in other stacks: the most negative of five caps of unknown dose (Kirsch et al., Applied Physics Letters, 2008), whose shifts were 0.25 to 0.6 V in size (Sivasubramani et al., VLSI Symposium 2007).", "limits": "There is no silicon channel, gate metal or fixed charge, and the layer was put at the interface by hand. The potentials have no explicit long-range electrostatics. PET-MAD's energies favour large dipoles more than r²SCAN's do, so it probably exaggerates differences between layers. The slab's free faces can set its gap. The melt's height is fixed by an assumed volume for each oxide, which the added thickness mostly repeats.", "note": "This is one small glass. Its step scatters from glass to glass by 0.6 to 1.2 V, depending on the layer, so only the mean of many is a prediction. A state's shares are as the DFT code divides it among the atoms, and another division would give other shares.", "zero_of_the_shifts": "The blank only adds HfO₂ to HfO₂, which should shift nothing, yet its vacuum step lies 0.26 ± 0.05 V from that of the stack with no layer, for an unknown cause. So the zero of these shifts is unsure by about that much, and those from the blank were mostly more negative than the measured ones.", "threshold_shift_of_all_cells_V": {"mean": -0.779, "standard_error": 0.09, "cells": 127, "mean_from_the_stack_with_no_layer": -0.516}, "r2SCAN": {"vacuum_step_hafnia_less_silica_eV": -1.257, "slab_gap_eV": 3.641, "highest_filled_state_shares": {"Si": 0.02, "O": 0.96, "Hf": 0.0, "B": 0.0, "Sr": 0.02}, "lowest_empty_state_shares": {"Si": 0.0, "O": 0.4, "Hf": 0.6, "B": 0.0, "Sr": 0.0}, "threshold_shift_V": -0.252, "largest_force_left_eV_per_angstrom": 1.052, "dopants": {"B": {"effective_coordination_number": 2.91, "oxygen_bond_angstrom": 1.366, "share_of_its_oxygens_on_Si": 0.08, "share_of_its_oxygens_on_Hf": 0.83}, "Sr": {"effective_coordination_number": 5.63, "oxygen_bond_angstrom": 2.569, "share_of_its_oxygens_on_Si": 0.52, "share_of_its_oxygens_on_Hf": 0.52}}, "Si_O_Si_bridges": 45, "oxygens_on_one_Si": 7, "O_O_bonds": 0}, "structure_from_the_learned_potentials": {"cell_angstrom": [10.5, 10.5, 29.0], "elements": "Si O O O O O O Si O Si O O Si O Si Si O O O O O O O Si O Si Si Si O Si O O Si O Si O O O Si Si O O O O O O Si Si O O O O O O Si Si O O O O O Si Si O O O O Si O Si O Si O Hf Hf O Hf Hf Hf O O Hf Hf O O Hf Hf O Hf O O O O O O O Hf O Hf Hf O O O Hf O O O O O O Hf O O Hf O O O Hf O O O Hf O O O Hf O Hf O O O O O O O Hf Hf O Hf Hf O O O O O O B O O O O Sr O Sr Sr B O O Sr B O B", "tags": "000101010101000101100110101010011100000101101001111000110010110010111110122221212221221211212122211112212211221111111222222112211121212112212111111111111111111111", "positions_angstrom": [[4.192, 7.309, 6.468], [10.113, 2.678, 7.144], [5.676, 0.878, 5.346], [4.27, 5.998, 12.553], [7.445, 2.252, 6.852], [6.009, 7.251, 14.034], [2.158, 2.069, 6.623], [4.069, 9.459, 11.478], [2.629, 6.923, 6.241], [0.009, 2.221, 12.254], [1.363, 6.406, 8.569], [2.604, 5.066, 10.686], [7.486, 5.762, 8.803], [6.693, 7.176, 8.69], [5.198, 10.013, 6.165], [8.07, 1.582, 10.601], [8.448, 8.192, 6.602], [7.845, 5.404, 10.372], [8.578, 7.829, 10.926], [10.499, 6.681, 6.201], [5.989, 3.708, 5.478], [3.459, 2.424, 10.927], [1.865, 7.495, 10.867], [3.377, 1.341, 7.418], [0.031, 9.428, 10.552], [1.363, 6.176, 6.941], [8.912, 9.337, 10.445], [5.959, 2.256, 6.228], [4.154, 8.654, 12.887], [1.162, 3.162, 7.304], [6.44, 9.789, 7.186], [8.913, 6.224, 12.816], [1.45, 6.104, 10.161], [7.28, 1.838, 14.296], [8.837, 1.728, 7.449], [5.156, 6.067, 6.109], [8.263, 9.516, 9.005], [6.666, 4.734, 7.848], [5.213, 7.354, 9.306], [9.607, 7.452, 13.742], [4.788, 8.552, 5.562], [5.136, 3.898, 11.55], [4.924, 5.921, 9.972], [4.737, 2.256, 7.328], [6.516, 2.039, 10.666], [1.644, 3.34, 8.86], [6.424, 5.077, 6.254], [5.037, 2.103, 11.43], [4.736, 0.392, 11.405], [0.516, 3.467, 13.112], [8.996, 2.488, 11.594], [8.926, 6.031, 8.119], [8.643, 1.626, 9.056], [3.774, 10.405, 6.834], [4.172, 5.145, 11.176], [8.989, 6.279, 11.169], [4.245, 7.67, 8.066], [7.83, 5.786, 5.754], [4.82, 8.517, 10.373], [1.404, 4.589, 6.618], [3.474, 6.965, 14.84], [1.125, 8.764, 11.544], [8.938, 6.659, 6.609], [8.978, 0.225, 6.837], [0.193, 0.902, 13.186], [2.813, 1.052, 8.916], [10.444, 5.775, 10.689], [2.194, 2.19, 9.938], [0.96, 1.9, 10.912], [4.447, 7.233, 13.583], [2.409, 9.787, 11.605], [8.029, 9.513, 7.394], [10.194, 5.234, 17.519], [9.717, 1.65, 23.227], [4.469, 9.483, 22.126], [0.97, 8.044, 23.65], [6.218, 1.648, 23.228], [9.748, 9.783, 19.226], [9.717, 6.899, 23.226], [4.704, 9.532, 19.564], [2.719, 8.367, 21.834], [7.967, 9.486, 22.129], [2.718, 6.896, 23.223], [2.168, 2.524, 15.853], [0.964, 5.604, 23.593], [0.968, 4.233, 22.124], [5.896, 2.798, 19.519], [7.963, 5.606, 23.6], [9.266, 6.96, 17.058], [1.964, 9.972, 15.395], [7.969, 2.798, 23.653], [8.595, 8.631, 14.22], [6.218, 3.119, 21.838], [4.04, 2.486, 18.913], [7.969, 8.048, 23.654], [4.467, 8.045, 23.652], [7.966, 4.236, 22.127], [0.341, 8.181, 12.894], [6.707, 8.835, 15.102], [2.822, 9.018, 19.162], [8.352, 6.329, 18.952], [2.718, 3.116, 21.832], [4.466, 2.795, 23.652], [6.5, 5.854, 19.55], [7.963, 0.357, 23.602], [9.706, 0.397, 21.642], [5.466, 5.504, 16.082], [7.17, 3.9, 16.044], [0.97, 2.795, 23.651], [2.713, 0.392, 21.641], [2.821, 5.191, 19.41], [2.746, 0.034, 17.608], [7.684, 4.1, 20.068], [3.443, 1.878, 17.118], [5.251, 2.034, 13.127], [5.132, 8.733, 16.503], [5.52, 7.192, 18.524], [0.968, 9.483, 22.125], [9.716, 8.371, 21.838], [6.213, 0.396, 21.642], [0.964, 0.354, 23.595], [4.468, 4.234, 22.125], [2.714, 5.642, 21.64], [7.323, 10.265, 16.59], [4.684, 4.629, 20.081], [6.218, 6.896, 23.226], [6.212, 5.645, 21.64], [6.296, 9.101, 18.198], [1.052, 9.487, 20.018], [10.145, 8.482, 17.835], [4.468, 0.354, 23.597], [10.172, 0.674, 17.949], [6.219, 8.37, 21.838], [2.524, 8.336, 17.165], [9.705, 5.646, 21.641], [7.093, 1.793, 16.357], [9.63, 4.642, 19.311], [9.717, 3.121, 21.838], [2.718, 1.647, 23.225], [4.058, 6.854, 16.717], [4.467, 5.603, 23.596], [9.225, 2.126, 16.391], [6.817, 1.58, 18.406], [1.031, 4.452, 19.972], [5.079, 1.799, 16.118], [9.578, 2.81, 18.668], [6.185, 1.189, 13.793], [7.834, 9.347, 19.652], [6.135, 4.397, 18.102], [7.5, 7.761, 16.782], [5.995, 10.376, 14.019], [0.545, 4.194, 15.349], [10.042, 6.705, 15.127], [10.031, 10.497, 15.248], [2.611, 1.147, 13.662], [6.246, 4.62, 16.714], [3.045, 5.268, 17.468], [2.844, 7.108, 19.404], [6.566, 4.387, 13.634], [2.402, 9.597, 16.575], [8.223, 0.064, 11.23], [9.664, 1.923, 17.672]]}, "structure_after_r2SCAN": {"cell_angstrom": [10.5, 10.5, 29.0], "elements": "Si O O O O O O Si O Si O O Si O Si Si O O O O O O O Si O Si Si Si O Si O O Si O Si O O O Si Si O O O O O O Si Si O O O O O O Si Si O O O O O Si Si O O O O Si O Si O Si O Hf Hf O Hf Hf Hf O O Hf Hf O O Hf Hf O Hf O O O O O O O Hf O Hf Hf O O O Hf O O O O O O Hf O O Hf O O O Hf O O O Hf O O O Hf O Hf O O O O O O O Hf Hf O Hf Hf O O O O O O B O O O O Sr O Sr Sr B O O Sr B O B", "tags": "000101010101000101100110101010011100000101101001111000110010110010111110122221212221221211212122211112212211221111111222222112211121212112212111111111111111111111", "positions_angstrom": [[4.192, 7.309, 6.468], [10.113, 2.678, 7.144], [5.676, 0.878, 5.346], [4.331, 6.031, 12.488], [7.445, 2.252, 6.852], [6.11, 7.446, 13.89], [2.158, 2.069, 6.623], [4.114, 9.488, 11.414], [2.629, 6.923, 6.241], [0.02, 2.245, 12.188], [1.363, 6.406, 8.569], [2.611, 5.048, 10.695], [7.486, 5.762, 8.803], [6.693, 7.176, 8.69], [5.198, 10.013, 6.165], [8.092, 1.573, 10.582], [8.448, 8.192, 6.602], [7.879, 5.407, 10.383], [8.645, 7.849, 10.885], [10.499, 6.681, 6.201], [5.989, 3.708, 5.478], [3.373, 2.336, 11.0], [1.965, 7.517, 10.761], [3.377, 1.341, 7.418], [0.093, 9.435, 10.427], [1.363, 6.176, 6.941], [8.977, 9.357, 10.41], [5.959, 2.256, 6.228], [4.098, 8.661, 12.804], [1.162, 3.162, 7.304], [6.44, 9.789, 7.186], [9.059, 6.238, 12.754], [1.501, 6.109, 10.143], [7.426, 1.781, 14.053], [8.837, 1.728, 7.449], [5.156, 6.067, 6.109], [8.263, 9.516, 9.005], [6.666, 4.734, 7.848], [5.213, 7.354, 9.306], [9.777, 7.507, 13.585], [4.788, 8.552, 5.562], [5.081, 3.855, 11.432], [4.92, 5.912, 9.932], [4.737, 2.256, 7.328], [6.569, 2.092, 10.693], [1.644, 3.34, 8.86], [6.424, 5.077, 6.254], [5.021, 2.089, 11.385], [4.84, 0.396, 11.273], [0.551, 3.5, 13.019], [8.959, 2.555, 11.59], [8.926, 6.031, 8.119], [8.643, 1.626, 9.056], [3.774, 10.405, 6.834], [4.185, 5.154, 11.151], [9.06, 6.313, 11.116], [4.245, 7.67, 8.066], [7.83, 5.786, 5.754], [4.903, 8.536, 10.348], [1.404, 4.589, 6.618], [3.683, 6.954, 14.819], [1.239, 8.811, 11.393], [8.938, 6.659, 6.609], [8.978, 0.225, 6.837], [0.229, 0.928, 13.071], [2.813, 1.052, 8.916], [10.495, 5.779, 10.644], [2.16, 2.169, 9.93], [0.842, 1.906, 10.788], [4.556, 7.28, 13.488], [2.481, 9.86, 11.401], [8.029, 9.513, 7.394], [11.248, 5.918, 17.419], [10.534, 1.897, 22.903], [5.286, 9.73, 21.802], [1.787, 8.291, 23.327], [7.035, 1.895, 22.904], [10.512, 10.239, 19.036], [10.534, 7.146, 22.902], [5.417, 9.895, 19.327], [3.536, 8.614, 21.51], [8.784, 9.733, 21.806], [3.535, 7.143, 22.899], [2.531, 2.894, 15.652], [1.782, 5.851, 23.269], [1.785, 4.48, 21.801], [6.634, 2.87, 19.255], [8.78, 5.853, 23.276], [9.935, 7.378, 16.941], [2.207, 10.436, 15.215], [8.786, 3.045, 23.33], [8.76, 8.704, 13.939], [7.035, 3.366, 21.514], [4.862, 2.476, 18.786], [8.786, 8.295, 23.33], [5.284, 8.292, 23.328], [8.783, 4.483, 21.804], [0.506, 8.222, 12.75], [6.992, 8.917, 14.951], [3.581, 9.491, 18.73], [9.11, 6.582, 18.664], [3.535, 3.363, 21.509], [5.283, 3.042, 23.328], [7.243, 5.954, 19.212], [8.78, 0.604, 23.278], [10.523, 0.644, 21.319], [6.103, 5.963, 16.233], [7.544, 4.175, 15.492], [1.787, 3.042, 23.327], [3.53, 0.639, 21.317], [3.587, 5.5, 19.198], [3.257, 0.517, 17.343], [8.572, 4.324, 19.762], [3.886, 2.622, 16.957], [5.311, 2.027, 13.054], [5.606, 8.79, 16.542], [6.568, 7.637, 18.69], [1.785, 9.73, 21.802], [10.534, 8.618, 21.514], [7.03, 0.643, 21.318], [1.782, 0.601, 23.271], [5.285, 4.481, 21.801], [3.532, 5.889, 21.317], [7.61, 10.524, 16.222], [5.441, 4.826, 19.741], [7.035, 7.144, 22.903], [7.029, 5.892, 21.316], [7.063, 9.46, 18.073], [1.834, 9.691, 19.688], [10.711, 9.054, 17.485], [5.285, 0.601, 23.274], [10.687, 1.206, 17.816], [7.036, 8.616, 21.515], [2.977, 8.809, 16.849], [10.522, 5.893, 21.317], [7.478, 2.057, 16.094], [10.457, 5.034, 19.005], [10.534, 3.368, 21.514], [3.535, 1.894, 22.901], [4.47, 7.128, 16.58], [5.284, 5.85, 23.272], [9.6, 2.238, 15.964], [7.576, 1.635, 18.143], [1.83, 4.652, 19.697], [5.508, 2.324, 16.012], [10.272, 3.513, 17.798], [6.252, 1.158, 13.673], [8.656, 9.703, 19.488], [6.96, 4.393, 17.766], [8.144, 8.156, 16.603], [6.038, 10.362, 13.905], [0.73, 4.421, 15.278], [10.312, 6.865, 14.972], [10.275, 10.478, 15.12], [2.627, 1.612, 13.573], [6.841, 4.863, 16.416], [3.797, 4.957, 17.341], [3.836, 7.361, 18.711], [7.193, 3.983, 12.938], [2.783, 10.094, 16.334], [8.308, 0.084, 11.224], [10.158, 2.307, 17.209]]}, "run_times": ["melt and quench of 2 cells with the learned potential PET-MAD, 64 runs (162 atoms): 2,868 to 6,389 s each on 4 vCPUs (AMD EPYC).", "r²SCAN relaxation, 128 runs (162 atoms): 114 to 1,656 s each on 16 vCPUs (AMD EPYC, Intel Xeon).", "HSE06 single point, 4 runs (162 atoms): 556 to 766 s each on 16 vCPUs (AMD EPYC, Intel Xeon)."]}